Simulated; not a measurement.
{"reaction": "[AsO₂(HO₂)(OH)]⁻ + H₂O₂ ⇌ [AsO₂(HO₂)₂]⁻ + H₂O", "what": "Exchange of hydroxide, oxide or water for H₂O₂, to give As(V) with 2 × peroxide, at a net charge of −1", "ligand": {"name": "peroxide", "as_a_neutral_molecule": "H₂O₂", "SMILES_without_its_movable_protons,_and_with_its_donors_numbered": "[O-:1][O-:2]"}, "about": "An equilibrium in water at 25 °C and infinite dilution, of the sort that decides what wet etches, cleans and polishes dissolve and keep in solution. A complex here has one central atom, and is given in its lowest form found, with whatever number of bound waters that has. Ions and ligands are crossed to fill series, so many of these species would really precipitate, polymerise or react further, or form too slowly to be seen, and none of that is considered.", "series": ["Exchange of hydroxide, oxide or water for H₂O₂, to give M(V) with 2 × peroxide, at a net charge of −1", "Exchange of hydroxide, oxide or water for L, with a charge of 0, to give As(V) with 2 × L, at a net charge of −1", "Exchange of hydroxide, oxide or water for H₂O₂, to give As(V) with n × peroxide, at a net charge of −1", "Exchange of hydroxide, oxide or water for H₂O₂, to give As(V) with 2 × peroxide, at a net charge of q"], "method": {"solvent": "There are two models of the water, both inside a continuum. The fuller one gives each solute 12 explicit outer waters, beyond any that are bound to its centre. The other has no outer waters. The continuum has no hydrogen bonds, and hydrates small or highly charged ions too weakly, so without outer waters a reaction that neutralises charge is often too favourable by many powers of ten.", "structures": "The learned potential OrbMol-v2, with a cheap continuum and corrections from DFT, searched the number of bound waters, the donors, the protons' places, the shape and the conformation. The lowest forms were then relaxed in B3LYP-D4 by PySCF, in C-PCM water with SMD's radii, with def2-SVP on H to F, def2-TZVP on heavier atoms (less the main groups' f functions), and diffuse functions on N, chalcogens and halogens. They were ranked by their free energy in ωB97M-V, the main method, less 8 kJ/mol for each bound water, which is our estimate of its gain from outer waters. The lowest was given outer waters, as were any close second and any likely form with one or two more bound waters, which may last only among outer ones. The lowest of those was then taken, by that method and the potential's vibrations, or by DFT's own where those were in doubt. It's used in every method. The model with no outer waters uses the form from which that cluster was begun, which needn't be its own lowest. Except under its clusters, a species is described below as it is with no outer waters.", "outer_waters": "The learned potential searched about 250 arrangements of the outer waters on that form, and B3LYP-D4 relaxed the whole of the likeliest cluster in which the solute keeps its protons and ligands. Its vibrations are from one-sided differences of DFT's forces, less the potential's estimate of their anharmonic error. A solute X has the chemical potential of X(H₂O)₁₂, less that of (H₂O)₁₂ at a twelfth of the liquid's concentration. One minimum so stands for the liquid's many arrangements. Bound waters may come off as it relaxes, which leaves more than 12 outer ones, and those further ones are subtracted at water's own chemical potential. The solute's conformation isn't searched again among the waters, so it may keep an inner hydrogen bond that they would really open. A free ligand, or an ion with only water's ligands, usually has the mean of two or three independent searches. Any CCSD(T) value with outer waters is ωB97M-V's, plus what CCSD(T) changes in the reaction without them, in which each proton is for this counted as H₃O⁺ less H₂O. There is none if a species has another form among the waters.", "free_energies": "All methods share the terms for nuclear motion: a rigid rotor with B3LYP-D4's unscaled harmonic vibrations, from differences of its forces, with Grimme's free-rotor entropy for modes under about 100 cm⁻¹. Small imaginary wavenumbers, which waters' nearly free turns often give, count as real. The terms include the spin's multiplicity and the symmetry number, which for a complex and its clusters is that of its donors on the nearest ideal polyhedron, halved if it's chiral and its ligand isn't. A linear complex has the whole molecule's, if that is larger. Other forms, conformers and orbital degeneracy aren't counted. Solutes are at 1 mol/L, and water is the pure liquid.", "energies": "Final energies are single points by PySCF, in the def2-TZVPD basis with density fitting, in SMD's continuum of water at 25 °C, with SMD18's radii for Br and I and at least 2 Å for each metal. Elements past Kr have def2's scalar-relativistic core potentials, and there is no other relativity, no spin–orbit coupling and no counterpoise correction. The second continuum is C-PCM, with 1.2 times the van der Waals radii (1.32 Å for H, and at least 2.4 Å for metals) and no surface tensions. The values in a vacuum are on the same structures. There most ions with two or more negative charges don't bind their last electrons, which only the basis holds in. CCSD(T) is a composite estimate of its basis limit in a vacuum, with ωB97M-V's solvation energy added: Hartree–Fock in quadruple zeta, MP2's correlation extrapolated from triple and quadruple zeta (both by PySCF), and Psi4's DLPNO-CCSD(T) less its local MP2 in triple zeta, with its normal cut-offs, but for a tight one on pairs and looser ones on triples. The bases are jun-cc-pV(n+d)Z for H, B to F and Al to Cl, cc-pwCVnZ for the d block, and aug-cc-pwCVnZ less its highest diffuse shell for the heavier p block, with core potentials from Cu on. The d block's outer cores and the heavier p block's d shells are correlated, and other cores are frozen. On 14 small reactions of ours, the local approximation was 0.014 eV (0.6% of their mean size) from canonical CCSD(T) on average, and at most 0.04 eV (3%), and bound every complex a little too weakly.", "water": "With outer waters, a water molecule's chemical potential is the step from (H₂O)₁₂ to (H₂O)₁₃, by the means of about 16 searches of each. Without them, it's that of one molecule in the continuum, at 55.34 mol/L.", "properties": "Charges, spins and Wiberg's bond orders are of ωB97M-V's orbitals in SMD, in intrinsic atomic orbitals that are built on the free atoms' Hartree–Fock orbitals. The frontier levels are that calculation's too, where the lowest empty one is often a diffuse state, and the dipole is about the centre of mass.", "tests": "Of 464 species that were searched again with twice the starts, 13 came out over 14 kJ/mol lower with outer waters, which is 2.5 powers of ten in a constant, and 13 as much higher. The largest fall was 25 kJ/mol. Of 925 searches of outer waters on ions that had several, 1 ended over 25 kJ/mol above their middle one, or the lower of two. Such a stray is left out, but wouldn't be noticed in a complex with a ligand, which nearly always has only one. In 189 reactions with no outer waters, ωB97M-V/def2-QZVPPD was 2.9 kJ/mol from the main method on average (4.2% of their free energies' mean size). In 189 reactions with no outer waters, ωB97M-V by Psi4 was 0.9 kJ/mol from the main method on average (1.3% of their free energies' mean size).", "runs": "The runs below include those on rival forms, whose warnings needn't apply to the forms that are used."}, "results": [{"model": "with 12 outer waters", "equation": "[AsO₂(HO₂)(OH)]⁻ + H₂O₂ ⇌ [AsO₂(HO₂)₂]⁻ + H₂O", "known_error": "We found too few measured constants of this sort to check it. As a rough guide, this is the check of our binding constants. Against 553 binding constants that were measured, or follow from measured constants, ωB97M-V's values with 12 outer waters were 2.5 powers of ten off on average (50% of their mean size), with a mean error of +1.8.", "scatter": "Independent searches of one solute's outer waters scatter by about 6 kJ/mol, which here is a standard deviation of about 1.5 in the value.", "log₁₀ K of exchange": {"ωB97M-V": -2.2, "PBE0-D3(BJ)": -2.4, "r²SCAN-D4": -2.5, "CCSD(T)": -1.6}, "agreement": "The 4 methods agree in sign, and span 0.9, or 41% of ωB97M-V's value. They share the structures and the model of the water, whose errors aren't in that spread."}, {"model": "with no outer waters", "equation": "[AsO₂(HO₂)(OH)]⁻ + H₂O₂ ⇌ [AsO₂(HO₂)₂]⁻ + H₂O", "known_error": "We found too few measured constants of this sort to check it. As a rough guide, this is the check of our binding constants. Against 553 binding constants that were measured, or follow from measured constants, ωB97M-V's values with no outer waters were 9.3 powers of ten off on average (185% of their mean size), with a mean error of +9.3.", "log₁₀ K of exchange": {"ωB97M-V": -3.6, "PBE0-D3(BJ)": -3.5, "r²SCAN-D4": -2.4, "LC-ωPBE-D3(BJ)": -4.0, "CCSD(T)": -3.0}, "agreement": "The 5 methods agree in sign, and span 1.6, or 44% of ωB97M-V's value. They share the structures and the model of the water, whose errors aren't in that spread.", "in_another_continuum": {"ωB97M-V in C-PCM": -3.4}}], "free_energy's_parts_kJ_per_mol": {"ωB97M-V energy in a vacuum": 3.0, "ωB97M-V SMD solvation": 2.5, "B3LYP-D4 nuclear motion, with spin and symmetry": 14.8, "total with no outer waters": 20.3, "ωB97M-V change to the model with outer waters": -7.6, "total with 12 outer waters": 12.7}, "species": [{"species": "[AsO₂(HO₂)(OH)]⁻", "spin": "singlet", "coordination_number": 4, "shape": "tetrahedral", "bonds_to_the_centre": [{"donor": "O of HO₂", "B3LYP-D4_lengths_Å": [1.837], "ωB97M-V_bond_orders": [0.6]}, {"donor": "O", "B3LYP-D4_lengths_Å": [1.651, 1.654], "ωB97M-V_bond_orders": [1.13, 1.14]}, {"donor": "OH", "B3LYP-D4_lengths_Å": [1.779], "ωB97M-V_bond_orders": [0.7]}], "ωB97M-V_charges_e": {"As": 2.11, "HO₂": -0.51, "O, on average": -1.08, "OH": -0.44}, "the_ligands'_movable_protons_are_on": {"O": 1}, "most_positive_proton": {"on": "O", "ωB97M-V_charge_e": 0.426, "B3LYP-D4_bond_length_Å": 0.976}, "ωB97M-V_levels_eV": {"highest filled": -10.378, "lowest empty": 0.77}, "ωB97M-V_dipole_D": 7.51, "ωB97M-V_SMD_solvation_energy_kJ_per_mol": -319.0, "CCSD_T1_diagnostic": 0.0164, "B3LYP-D4_zero_point_energy_kJ_per_mol": 94.4, "symmetry_number": 1, "searched": {"relaxations by the learned potential": 396, "constitutions ranked by DFT": 47, "forms that DFT began to relax": 11}, "other_forms": [{"form": "[As(HO₂)(OH)₅]⁻", "spin": "singlet", "shape": "octahedral", "donors": {"O of HO₂": 1, "OH": 5}, "the_ligands'_movable_protons_are_on": {"O": 1}, "free_energy_above_it_with_no_outer_waters_kJ_per_mol": {"ωB97M-V": 28.3, "PBE0-D3(BJ)": 33.8, "r²SCAN-D4": 19.7, "LC-ωPBE-D3(BJ)": 33.8}}, {"form": "[AsO(HO₂)(OH)₃]⁻", "spin": "singlet", "shape": "trigonal bipyramidal", "donors": {"O of HO₂": 1, "OH": 3, "O": 1}, "the_ligands'_movable_protons_are_on": {"O": 1}, "free_energy_above_it_with_no_outer_waters_kJ_per_mol": {"ωB97M-V": 27.0, "PBE0-D3(BJ)": 28.6, "r²SCAN-D4": 22.5, "LC-ωPBE-D3(BJ)": 29.1}}], "forms_compared_with_outer_waters": {"about": "Each is from its own search, and as DFT left it. Their free energies are by ωB97M-V and the learned potential's vibrations, and are unsure by about 10 kJ/mol. ", "forms": [{"form": "[AsO₂(HO₂)(OH)]⁻", "spin": "singlet", "shape": "tetrahedral", "donors": {"O of HO₂": 1, "O": 2, "OH": 1}, "the_ligands'_movable_protons_are_on": {"O": 1}, "free_energy_kJ_per_mol": 0}, {"form": "[As(HO₂)(OH)₅]⁻", "spin": "singlet", "shape": "octahedral", "donors": {"O of HO₂": 1, "OH": 5}, "the_ligands'_movable_protons_are_on": {"O": 1}, "free_energy_kJ_per_mol": 25}]}, "its_clusters_with_outer_waters": [{"hydrogen_bonds_given_to_the_outer_waters": 2, "hydrogen_bonds_taken_from_them": 6, "ωB97M-V_charge_on_them_e": -0.17, "B3LYP-D4_bonds_to_the_centre_Å": {"O of HO₂": [1.822], "O": [1.663, 1.664], "OH": [1.748]}, "ωB97M-V_chemical_potential_less_that_with_no_outer_waters_kJ_per_mol": -10.2}]}, {"species": "H₂O₂", "spin": "singlet", "the_ligands'_movable_protons_are_on": {"O": 2}, "most_positive_proton": {"on": "O", "ωB97M-V_charge_e": 0.427, "B3LYP-D4_bond_length_Å": 0.975}, "ωB97M-V_most_negative_donor's_charge_e": -0.43, "ωB97M-V_levels_eV": {"highest filled": -11.226, "lowest empty": 1.436}, "ωB97M-V_dipole_D": 2.77, "ωB97M-V_SMD_solvation_energy_kJ_per_mol": -37.8, "CCSD_T1_diagnostic": 0.012, "B3LYP-D4_zero_point_energy_kJ_per_mol": 68.7, "symmetry_number": 2, "searched": {"relaxations by the learned potential": 88, "constitutions ranked by DFT": 1, "forms that DFT began to relax": 1}, "its_clusters_with_outer_waters": [{"hydrogen_bonds_given_to_the_outer_waters": 2, "hydrogen_bonds_taken_from_them": 3, "ωB97M-V_charge_on_them_e": 0.06, "ωB97M-V_chemical_potential_less_that_with_no_outer_waters_kJ_per_mol": 17.4}, {"hydrogen_bonds_given_to_the_outer_waters": 2, "hydrogen_bonds_taken_from_them": 3, "ωB97M-V_charge_on_them_e": 0.05, "ωB97M-V_chemical_potential_less_that_with_no_outer_waters_kJ_per_mol": 14.0}, {"hydrogen_bonds_given_to_the_outer_waters": 2, "hydrogen_bonds_taken_from_them": 3, "ωB97M-V_charge_on_them_e": 0.04, "ωB97M-V_chemical_potential_less_that_with_no_outer_waters_kJ_per_mol": 11.1}]}, {"species": "[AsO₂(HO₂)₂]⁻", "spin": "singlet", "coordination_number": 4, "shape": "distorted tetrahedral", "bonds_to_the_centre": [{"donor": "O of HO₂", "B3LYP-D4_lengths_Å": [1.83, 1.831], "ωB97M-V_bond_orders": [0.62, 0.62]}, {"donor": "O", "B3LYP-D4_lengths_Å": [1.648, 1.648], "ωB97M-V_bond_orders": [1.16, 1.16]}], "ωB97M-V_charges_e": {"As": 2.09, "HO₂, on average": -0.49, "O, on average": -1.06}, "the_ligands'_movable_protons_are_on": {"O": 2}, "most_positive_proton": {"on": "O", "ωB97M-V_charge_e": 0.425, "B3LYP-D4_bond_length_Å": 0.976}, "ωB97M-V_levels_eV": {"highest filled": -10.411, "lowest empty": 0.789}, "ωB97M-V_dipole_D": 8.22, "ωB97M-V_SMD_solvation_energy_kJ_per_mol": -323.5, "CCSD_T1_diagnostic": 0.0167, "B3LYP-D4_zero_point_energy_kJ_per_mol": 104.7, "symmetry_number": 2, "searched": {"relaxations by the learned potential": 528, "constitutions ranked by DFT": 52, "forms that DFT began to relax": 15}, "other_forms": [{"form": "[As(HO₂)₂(OH)₄]⁻", "spin": "singlet", "shape": "octahedral", "donors": {"O of HO₂": 2, "OH": 4}, "the_ligands'_movable_protons_are_on": {"O": 2}, "free_energy_above_it_with_no_outer_waters_kJ_per_mol": {"ωB97M-V": 5.6, "PBE0-D3(BJ)": 12.1, "r²SCAN-D4": -2.3, "LC-ωPBE-D3(BJ)": 11.2}}, {"form": "[AsO(HO₂)₂(OH)₂]⁻", "spin": "singlet", "shape": "trigonal bipyramidal", "donors": {"O of HO₂": 2, "O": 1, "OH": 2}, "the_ligands'_movable_protons_are_on": {"O": 2}, "free_energy_above_it_with_no_outer_waters_kJ_per_mol": {"ωB97M-V": 9.0, "PBE0-D3(BJ)": 10.0, "r²SCAN-D4": 5.3, "LC-ωPBE-D3(BJ)": 9.8}}], "B3LYP-D4_harmonic_wavenumbers_cm⁻¹": "59 115 149 182 227 251 265 286 306 341 351 590 595 859 914 934 940 1366 1372 3700 3701", "B3LYP-D4_atoms_Å": "As 0.000 0.000 0.000; O 0.149 -1.493 -1.049; O 0.581 -1.147 -2.380; O 1.745 0.555 -0.006; O 2.602 -0.438 0.591; O -0.438 -0.624 1.462; O -0.777 1.225 -0.783; H 1.552 -1.219 -2.311; H 2.863 -0.980 -0.179", "forms_compared_with_outer_waters": {"about": "Each is from its own search, and as DFT left it. Their free energies are by ωB97M-V and the learned potential's vibrations, and are unsure by about 10 kJ/mol. ", "forms": [{"form": "[AsO₂(HO₂)₂]⁻", "spin": "singlet", "shape": "tetrahedral", "donors": {"O of HO₂": 2, "O": 2}, "the_ligands'_movable_protons_are_on": {"O": 2}, "free_energy_kJ_per_mol": 0}, {"form": "[As(HO₂)₂(OH)₄]⁻", "spin": "singlet", "shape": "octahedral", "donors": {"O of HO₂": 2, "OH": 4}, "the_ligands'_movable_protons_are_on": {"O": 2}, "free_energy_kJ_per_mol": 10}]}, "its_clusters_with_outer_waters": [{"hydrogen_bonds_given_to_the_outer_waters": 2, "hydrogen_bonds_taken_from_them": 6, "ωB97M-V_charge_on_them_e": -0.16, "B3LYP-D4_bonds_to_the_centre_Å": {"O of HO₂": [1.806, 1.818], "O": [1.656, 1.656]}, "ωB97M-V_chemical_potential_less_that_with_no_outer_waters_kJ_per_mol": -12.7}], "the_first_cluster's_B3LYP-D4_atoms_Å": "As 0.000 0.000 0.000; O -0.478 -1.678 -0.510; O -0.377 -1.860 -1.933; O 1.754 0.084 -0.424; O 2.482 -1.019 0.155; O -0.233 -0.025 1.639; O -0.680 1.141 -0.990; H 0.589 -2.152 -2.040; H 2.467 -1.658 -0.617; O -2.911 0.187 -2.357; H -2.129 0.514 -1.856; H -2.670 -0.720 -2.599; O 0.482 -3.859 0.973; H 0.534 -3.387 1.841; H 0.280 -3.137 0.343; O 2.199 -5.736 0.054; H 1.649 -5.010 0.450; H 2.876 -5.947 0.714; O 2.622 -0.466 -3.929; H 1.876 0.161 -3.745; H 3.427 0.048 -3.767; O 0.444 -2.212 3.155; H 0.211 -1.421 2.608; H 1.314 -2.003 3.529; O 2.000 1.015 2.970; H 2.740 0.503 2.613; H 1.215 0.670 2.488; O 0.521 1.247 -3.473; H -0.195 1.036 -4.091; H 0.103 1.194 -2.578; O -2.281 -3.897 -2.141; H -2.122 -4.420 -2.941; H -1.581 -3.206 -2.149; O -1.741 -5.374 0.177; H -1.011 -4.850 0.575; H -1.965 -4.880 -0.645; O 2.985 -4.936 -2.435; H 2.773 -5.270 -1.527; H 3.946 -5.025 -2.521; O 2.158 -2.387 -2.087; H 2.506 -3.295 -2.287; H 2.443 -1.764 -2.806; O 0.008 -7.449 -0.549; H -0.684 -6.783 -0.328; H 0.840 -6.972 -0.347"}], "run_times": ["a search by a learned potential (OrbMol-v2, with a cheap continuum), with single points by B3LYP-D4 in C-PCM water in PySCF, 4 runs (3 to 18 atoms): 18 to 204 s each on 8 vCPUs (AMD EPYC, Intel Xeon).", "relaxation of the likeliest forms by B3LYP-D4 in C-PCM water, in PySCF, 6 runs (11 to 15 atoms): 31 to 300 s each on 8 vCPUs (AMD EPYC, Intel Xeon).", "a search by a learned potential (OrbMol-v2, with a cheap continuum), with single points and forces by B3LYP-D4 in C-PCM water in PySCF, 4 runs (14 to 15 atoms): 166 to 342 s each on 8 vCPUs (AMD EPYC, Intel Xeon).", "relaxation of the likeliest forms by B3LYP-D4 in C-PCM water, in PySCF, 2 runs (3 to 4 atoms): 17 to 22 s each on 4 vCPUs (AMD EPYC).", "vibrations by B3LYP-D4 in C-PCM water, in PySCF, 5 runs (3 to 11 atoms): 5 to 239 s each on 4 vCPUs (AMD EPYC).", "def2-TZVPD single points in PySCF, in four functionals in SMD water, and in ωB97M-V also in C-PCM and a vacuum, 10 runs (3 to 15 atoms): 11 to 355 s each on 4 vCPUs (AMD EPYC, Intel Xeon).", "vibrations by B3LYP-D4 in C-PCM water, in PySCF, 3 runs (12 to 15 atoms): 97 to 189 s each on 16 vCPUs (AMD EPYC).", "a search of outer waters by a learned potential (OrbMol-v2, with a cheap continuum), 7 runs (40 to 51 atoms): 629 to 1,063 s each on 32 vCPUs (AMD EPYC).", "relaxation with outer waters by B3LYP-D4 in C-PCM water, in PySCF, 7 runs (40 to 51 atoms): 251 to 1,045 s each on 16 vCPUs (AMD EPYC, Intel Xeon).", "def2-TZVPD single points in PySCF, in three functionals in SMD water, 4 runs (44 to 51 atoms): 764 to 1,261 s each on 16 vCPUs (AMD EPYC, Intel Xeon).", "vibrations with outer waters by B3LYP-D4 in C-PCM water, in PySCF, 6 runs (40 to 45 atoms): 796 to 1,835 s each on 32 vCPUs (AMD EPYC).", "def2-TZVPD single points in PySCF, in three functionals in SMD water, 3 runs (40 atoms): 822 to 1,223 s each on 8 vCPUs (AMD EPYC)."]}